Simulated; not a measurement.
{"film": "amorphous In–Ga–Zn oxide (In:Ga:Zn = 1:4:1)", "defect": "an oxygen vacancy", "method": "Plane-wave PAW DFT in VASP 6.6.1, with the potentials In_d, Ga_d_GW, Zn, O and H, at 450 eV, in a periodic amorphous cell of about 72 metal atoms, made self-consistent at the one k-point (¼, ¼, ¼). Each run begins with a rough one in PBEsol, which in a charged cell gives a BRMIX warning, as it starts from neutral atoms. Every run is a single point at a structure that r²SCAN relaxed in our DFT code, in a cell that a learned potential had quenched. A defect's structure is a minimum from a search about one site. It needn't be the lowest there, nor its charge the stable one. The cell has one defect for about 100 O, and a uniform background cancels any charge. Its O are matched to the perfect film's by the least movement, which also names any vacant site, and a distance from the defect is from the nearest of that site and its H. r²SCAN and LAK are meta-GGAs, and HSE06 is a screened hybrid. A shift is a core electron's binding energy, as XPS sees it, less its element's mean in the perfect cell. An initial-state shift has no hole, and is that of the depth of r²SCAN's 1s level, for the metals too. A shift with the hole comes from the cost in total energy of taking an electron from one atom's O 1s, In 3d, Ga 2p or Zn 2p shell and out of the cell, while the valence electrons relax, without spin, and the atoms and the other core electrons are held. That cost less the 1s level's depth is set against its mean over eight O, or two atoms of that metal, drawn at random from the perfect cell, and the difference is added to the initial-state shift. A defect's cell is aligned with the perfect one on the levels of the half of the atoms that lie furthest from the defect. The atoms described are any hydroxyl's O, the nearest metal to any H on metal and, where electrons are trapped, the nearby metal or pair of metals whose spheres gain most s electrons in r²SCAN. Beside an H, those must also match the metals that hold the electrons in our DFT code. If that leaves no O or no metal, the most changed one is added, which is that within 4 Å whose 1s level the defect moves most, up or down. In, Ga and Zn count as bonded to O within 2.65, 2.35 and 2.5 Å, and to H within 2.45, 2.2 and 2.25, and H to O within 1.3.", "film's_making": "The film is modelled by 8 cubic, periodic and stoichiometric cells of 174 atoms, with no surface and no hydrogen of their own. A learned potential cooled each from a melt, at 10 K/ps from 1,900 to 700 K, at no pressure. r²SCAN relaxed the cells to zero pressure, though a cube keeps a shear stress of about 1 GPa, and aged them: it put a vacancy (neutral, and +2) or a proton at each O, or a hydride beside each metal atom, relaxed, undid that and relaxed again, and kept any form that was over 0.04 eV lower with no O–O or metal–metal bond. A wider search can still find lower ones. A sputtered or ALD film isn't made so, and its structure may differ.", "known_errors": "An initial-state shift can have the wrong sign beside a defect: in our first 450 or so defects, r²SCAN's hole added 0.4 to 1.0 eV at a hydroxyl, and took 0.3 to 1.0 eV from a metal with trapped electrons, 0.2 ± 0.1 from a hydride's metal and 0.1 ± 0.2 from an O beside a vacancy. Beside a charged defect that was alone, with no free carriers, the shifts would be roughly 0.2 eV higher for each positive charge and lower for each negative one, which can be 100% of them, and that isn't added. The few drawn atoms leave the zero of the shifts with a hole unsure by about 0.04 eV, or 8% of a shift of 0.5 eV. In five defects' cells, a cutoff of 600 eV or four k-points moved r²SCAN's shifts by at most 0.01 eV, or 2% of their mean size. Between gases, such shifts were within about 5% of those of PySCF with all electrons, though each metal had only two or three gases. No larger cell was tried, and no second code has repeated a film.", "lab_check": "Against hydroxyls' measured O 1s shifts in eight crystalline hydroxides and oxyhydroxides, r²SCAN's were 14% (0.16 eV) off on average, mostly too small, which passes our bar of 25%. LAK's and HSE06's were 12% off. In amorphous InGaZnO₄, ZnGa₂O₄ and ZnAl₂O₄, seven separations of O 1s from a metal's line, less the same in that metal's own oxide, were 92% (0.23 eV) off in r²SCAN, which misses that bar, though the sources themselves scatter by 0.1 to 0.3 eV. The shifts of metal–metal bonds in GaSe and InSe had the right sign and were 33% too small, but are too few for a test. No shift at a vacancy or a hydride was checked.", "series": "XPS shifts: oxygen vacancies in amorphous In–Ga–Zn oxide (In:Ga:Zn = 1:4:1)", "cell": {"name": "cell 4, site 149", "atoms_with_no_defect": "In12 Ga48 Zn12 O102", "side_Å": 12.87, "film's_density_g/cm³": 5.53}, "charge": "+2", "metals_about_the_vacant_site_in_the_perfect_film": "InGa2Zn", "atoms_within_4_Å_of_the_defect_or_described_below,_by_their_numbers_in_this_cell,_xyz_in_Å": "the vacant site: 0.00 0.00 0.00; Ga 48: -1.24 -0.96 1.13; O 170: -0.70 0.73 1.76; Zn 70: 0.90 1.58 1.27; O 92: 1.09 0.28 -2.04; In 2: 1.22 -1.63 -1.17; O 99: -0.09 -2.33 0.43; Ga 33: -0.43 1.43 -1.88; O 155: 0.63 2.41 -0.60; O 139: -2.52 -0.86 -0.17; O 83: 2.65 -0.96 0.28; O 79: -2.04 1.80 -0.99; O 171: -1.61 0.07 -2.79; O 169: 1.35 -1.43 2.80; O 118: -0.53 -2.56 -2.21; Ga 26: -3.10 0.31 -1.64; O 82: 2.60 1.24 2.12; Ga 58: 2.82 -0.58 2.12; O 75: -2.03 -1.23 2.76; In 0: 2.59 1.84 -1.88; Ga 55: -1.18 -3.46 -0.73; Ga 42: -1.59 0.63 3.43", "about_this_form": ["The film doesn't go back once this defect is undone, so its changes include a lasting rearrangement."], "atoms": [{"line": "O 1s of atom 170", "is": "the most changed O within 4 Å", "neighbours_(and_how_many_O_each_metal_has)": "Zn at 1.88 Å (4 O), Ga at 1.88 Å (4 O), Ga at 1.90 Å (5 O)", "from_the_defect_Å": 2.03, "in_the_perfect_film": "Ga at 1.81 Å (5 O), Ga at 1.91 Å (5 O), Zn at 1.94 Å (5 O)", "moved_from_there_Å": 1.48, "initial-state_shift_in_r²SCAN_eV": 0.14, "of_which_the_change_from_the_perfect_film_eV": 0.54, "shift_with_the_hole_eV": {"r²SCAN": 0.22, "LAK": 0.25, "HSE06": 0.23}}, {"line": "Zn 2p of atom 70", "is": "the most changed metal within 4 Å", "neighbours": "O at 1.88, 1.93, 2.07 and 2.08 Å; nearest metal Ga at 2.85 Å", "from_the_defect_Å": 2.22, "in_the_perfect_film": "O at 1.94, 1.95, 1.97, 2.10 and 2.48 Å; nearest metal Ga at 2.96 Å", "moved_from_there_Å": 0.23, "initial-state_shift_in_r²SCAN_eV": 0.21, "of_which_the_change_from_the_perfect_film_eV": 0.55, "shift_with_the_hole_eV": {"r²SCAN": 0.15, "LAK": 0.17, "HSE06": 0.16}}], "other_atoms_within_4_Å": {"columns": "the atom (and its neighbours), its distance from the defect in Å, its initial-state shift in r²SCAN, and the change in that from the perfect film, in eV", "rows": ["Ga 48 (4 O) 1.93 0.10 0.11", "O 92 (In2Ga, was In2Ga2) 2.33 0.26 0.11", "In 2 (5 O, was 6 O) 2.35 0.58 0.15", "O 99 (InGa2Zn) 2.37 0.75 0.28", "Ga 33 (5 O, was 6 O) 2.40 0.04 0.14", "O 155 (InGa2Zn) 2.57 0.24 0.18", "O 139 (Ga3) 2.67 -0.30 0.09", "O 83 (InGa2) 2.83 0.24 0.20", "O 79 (Ga3) 2.89 0.28 0.20", "O 171 (Ga3Zn) 3.22 0.04 0.19", "O 169 (Ga2Zn) 3.42 -0.32 -0.07", "O 118 (InGa2) 3.43 0.19 0.16", "Ga 26 (5 O) 3.52 -0.28 0.00", "O 82 (Ga2Zn) 3.57 -0.42 0.10", "Ga 58 (4 O) 3.57 -0.35 -0.01", "O 75 (Ga3) 3.64 -0.21 -0.19", "In 0 (6 O) 3.69 0.12 0.05", "Ga 55 (4 O) 3.73 0.67 0.12", "Ga 42 (5 O) 3.83 0.23 0.31"]}, "initial-state_shifts_in_r²SCAN_of_the_cell's_101_O": {"mean_change_from_the_perfect_film_of_the_12_within_4_Å_eV": 0.15, "greatest_eV": {"here": 0.9, "at_the_same_sites_in_the_perfect_film": 0.89}, "number_over_+0.8_eV": {"here": 5, "at_the_same_sites_in_the_perfect_film": 3}}, "rough_addition_to_the_shifts_beside_the_defect_if_it_were_alone,_with_no_background_or_free_carriers,_as_a_point_charge_in_the_film's_calculated_static_permittivity_eV": 0.44, "mean_seconds_for_one_hole_on_16_vCPUs,_with_the_last_two_starting_from_r²SCAN's_orbitals": {"the start in PBEsol": 272, "r²SCAN": 392, "LAK": 396, "HSE06": 2789}, "run_times": ["r²SCAN ground state, with core levels and field gradients, in VASP, 2 runs (173 to 174 atoms): 681 to 909 s each on 16 vCPUs (AMD EPYC, Intel Xeon).", "single points with a core hole in r²SCAN, then LAK, then HSE06, in VASP, 2 runs (173 atoms): 3,452 to 4,249 s each on 16 vCPUs (AMD EPYC, Intel Xeon).", "LAK ground state, with core levels and field gradients, in VASP (173 atoms): 648 s on 16 vCPUs (Intel Xeon).", "HSE06 ground state, with core levels and field gradients, in VASP (173 atoms): 4,145 s on 16 vCPUs (AMD EPYC)."]}